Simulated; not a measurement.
{"formula": "Ca2YRh9", "space_group": "R-3m", "property": "relaxed structure and formation energy", "method": {"name": "r²SCAN", "program": "dft", "known_error": "On alloys and other crystals with few anions or none in our tests, it missed measured formation enthalpies by 0.05 eV per atom and volumes by 1.5% on average. Its competing phases and elements may have used any of our builds. Put on one zero, their energies agreed within 0.13 meV per atom in nine of ten, but about one magnetic run in fifty ended in another state."}, "notes": ["A learned potential took the relaxation's first steps, and DFT finished it. No distortion of lower symmetry was looked for, except any that an order of spins or orbitals brings, so the crystal may be unstable against one.", "The hull is built from a list of measured and predicted phases of these elements, in the same method. Most of those were relaxed by a learned potential and then loosely by DFT, which in a few left the potential's cell as it was.", "In our tests the cohesive energies of 22 transition metals missed by 0.4 eV per atom on average, and a compound carries its elements' errors in proportion.", "The states at the Fermi level are averaged over about 0.1 eV.", "A label such as Rh1 counts that element's sites, in the structure's order.", "The formation energy is relative to fcc Ca, hcp Y (ferromagnetic in r²SCAN, unlike the real metal; the moments lower that metal by about 40 meV per Y atom) and fcc Rh.", "Our list of phases has no other structure of this formula, so none was compared."], "structure": {"cell": {"a": 5.232, "c": 26.052}, "sites": [["Ca", "6c", 0, 0, 0.1407], ["Y", "3a", 0, 0, 0], ["Rh", "3b", 0, 0, 0.5], ["Rh", "6c", 0, 0, 0.3324], ["Rh", "18h", 0.1654, 0.8346, 0.4145]], "relaxed_in": "r²SCAN", "before_relaxation": {"source": "a calculated one from the Alexandria database", "space_group": "R-3m", "cell": {"a": 5.28, "c": 26.29}, "sites": [["Ca", "6c", 0, 0, 0.1406], ["Y", "3a", 0, 0, 0], ["Rh", "3b", 0, 0, 0.5], ["Rh", "6c", 0, 0, 0.333], ["Rh", "18h", 0.166, 0.834, 0.4148]]}}, "values": {"formation_energy_eV_per_atom": -0.39, "energy_above_hull_meV_per_atom": 36, "cohesive_energy_eV_per_atom": 5.16, "band_gap_eV": 0.0, "states_at_fermi_level_per_eV_per_atom": 0.89, "unenhanced_sommerfeld_coefficient_mJ_per_K2_per_mol_of_atoms": 2.1, "density_g_per_cm3": 8.84, "volume_Å3_per_atom": 17.15, "magnetic_order": "none", "dimensions_of_bonding": 3, "is_polar": false, "nearest_neighbours_Å": {"Rh–Rh": 2.59, "Y–Rh": 3.02, "Ca–Rh": 3.04}, "neighbours": {"Ca": "12 Rh (6 at 3.04, 3 at 3.10 and 3 at 3.28 Å), 3 Ca at 3.31 Å and 1 Y at 3.67 Å", "Y": "18 Rh (6 at 3.02 and 12 at 3.36 Å) and 2 Ca at 3.67 Å", "Rh1": "6 Rh at 2.68 Å and 6 Ca at 3.10 Å [icosahedron]", "Rh2": "9 Rh (3 at 2.59, 3 at 2.61 and 3 at 3.02 Å) and 3 Y at 3.02 Å", "Rh3": "7 Rh at 2.59 to 2.68 Å, 3 Ca (2 at 3.04 and 1 at 3.28 Å) and 2 Y at 3.36 Å [icosahedron]"}, "lowest_mixture_of_other_formulas": [{"formula": "Ca3YRh8", "space_group": "R3m", "share_of_atoms": 0.5, "formation_energy_eV_per_atom": -0.537, "structure_is_from": "Alexandria"}, {"formula": "CaYRh4", "space_group": "F-43m", "share_of_atoms": 0.25, "formation_energy_eV_per_atom": -0.627, "structure_is_from": "Alexandria"}, {"formula": "Rh", "share_of_atoms": 0.25}], "energy_above_that_mixture_meV_per_atom": 36}, "notes_on_the_results": {"notes": ["No lower state came from starting with parallel or opposed spins."]}, "run_times": {"relaxation_and_ground_state": ["The learned potential PET-MAD, first guess at the structure, which DFT may not use (12 atoms): 12 s on 4 vCPUs (AMD EPYC).", "r²SCAN single point, 10 runs (12 atoms): from 18 s (196 k-points, light settings) to 44 s (196 k-points, spin-polarised, light settings) on 4 vCPUs (Intel Xeon), summing to 5.2 min.", "r²SCAN single point, 2 runs (12 atoms, 196 k-points, spin-polarised, light settings): 18 to 21 s each on 16 vCPUs.", "r²SCAN relaxation (12 atoms, 196 k-points, 6 steps): 8 s on 16 vCPUs (AMD EPYC).", "r²SCAN single point with band energies (12 atoms, 256 k-points, bands at 150 k-points): 10 s on 16 vCPUs (AMD EPYC).", "Together these used 37 vCPU-minutes."]}}